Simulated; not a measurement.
{"reaction": "Sr(hfac)2 + H2O → Sr(OH)(hfac) + Hhfac", "what": "Exchange of hfac in bis(hexafluoroacetylacetonato)strontium with H2O, in the gas", "ligands": {"hfac": "hexafluoroacetylacetonato", "OH": "hydroxo"}, "about": "Each species is calculated as one uncharged molecule in vacuum, in its lowest form found, whatever its form in a real solid, liquid or vapour. Molecules are chosen to fill series, and some have never been made.", "series": ["Exchange of hfac in M(hfac)2 with H2O, in the gas", "Exchange of X in SrX2 with H2O, in the gas"], "method": {"program": "The DFT code, in Gaussian basis sets, with all electrons and scalar relativity (X2C).", "structures": "Shapes, conformers and spins were searched with the learned potential OrbMol-v2. The lowest few of each spin were then relaxed in PBE0-D3(BJ), which also gave the harmonic vibrations. That used x2c-TZVPPall on C and H, and the energies' basis on other atoms.", "energies": "Single points on those structures, each with a search for lower electronic states, in x2c-TZVPPall (quadruple zeta from K on) with added diffuse functions, and with no counterpoise correction. Open shells are unrestricted, and so is a singlet where that lowers it. Each species has the spin that is lowest in ωB97M-V, which is the main method. ωB97M(2) is a double hybrid.", "thermal_terms": "An ideal gas at 1 bar, of rigid rotors with PBE0-D3(BJ)'s unscaled harmonic vibrations. The entropy of modes under about 100 cm⁻¹ is damped by Grimme's formula. Only one conformer counts, so entropies and free energies of floppy molecules are rough. All the methods share these terms, and the spin–orbit shift.", "charges_and_bond_orders": "Intrinsic charges and spin populations come from the DFT code's own form of intrinsic atomic orbitals, and bond orders are Wiberg–Mayer indices in similar orbitals.", "spin_orbit_coupling": "Its shift is that of self-consistent two-component PBE0, in a triple-zeta basis with spin–orbit core potentials on heavy atoms. A light degenerate radical has its first-order lowering instead, and a free F, Cl or Br atom has its hydride's shift plus that lowering (an atom's from the DFT code's built-in PBE atom)."}, "check_against_measurements": "This reaction counts as unchecked, as the check had too few cases like it. On 30 measured exchange enthalpies (nearly all the mean, per ligand, of replacing all of a centre's halides, methyls or hydrides with HF or water), ωB97M-V is off by a mean of 5 kJ/mol (11%), and passes the marks that were set beforehand.", "check_of_the_search": "Of 139 random reactions that were searched again, with 2.5 times the effort and other random starts, 0 of 263 species and 2 of 32 saddles came out over 4 kJ/mol lower. The largest fall in a barrier was 41 kJ/mol (13%). The reaction enthalpies moved by a mean of 0.1 kJ/mol (0.04%). That leaves out 1 whose repeat hadn't ended.", "products_less_reactants": {"enthalpy_at_298_K_kJ_per_mol": {"ωB97M-V": 150.5, "PBE0-D3(BJ)": 147.8, "r²SCAN-D4": 147.9, "ωB97M(2)": 150.8}, "agreement": "The 4 values agree on its sign. They span 3 kJ/mol, or 2% of ωB97M-V's.", "its_parts_kJ_per_mol": {"ωB97M-V electronic energy": 150.6, "spin–orbit shift": 0.0, "PBE0-D3(BJ) zero-point energy": 5.6, "heating to 298 K": -5.7}, "PBE0-D3(BJ)_entropy_at_298_K_J_per_mol_K": 56, "ωB97M-V_Gibbs_energy_at_1_bar_kJ_per_mol": {"298 K": 134, "500 K": 120, "700 K": 106}, "D3(BJ)_dispersion's_part_of_PBE0's_value_kJ_per_mol": 4.3}, "barrier": {"path": "One step, in the reactant's spin, in which one molecule of the co-reactant binds to the centre, and passes a hydrogen to the leaving ligand's donor atom. No other mechanism was searched, and one may be faster. Any complex of the two reactants isn't calculated here. Where a Lewis acid meets a base such as NH3 or H2O, the barrier from their complex can be higher by 100 kJ/mol or more.", "no_result": "In 32 tries the learned potential OrbMol-v2 found no saddle point that joins these reactants and products. That doesn't show that there is none."}, "species": [{"species": "Sr(hfac)2", "name": "bis(hexafluoroacetylacetonato)strontium", "formula": "C10H2F12O4Sr", "spin": "singlet", "starts_relaxed": {"by the learned potential": 32, "by DFT, until clearly higher": 4}, "in_PBE0-D3(BJ)": {"bonds_to_the_centre": [{"ligand": "hfac", "count": 2, "binds": "by 2 of its 2 possible donor atoms", "distances_Å": {"Sr–O": [2.392, 2.394]}, "sum_of_those_bonds'_orders": 0.26, "ligand's_intrinsic_charge_e": -0.93}], "angles_degrees": {"O–Sr–O": [73, 130, 131]}, "centre's_charge_e": {"intrinsic": 1.85, "Bader": 1.73}, "dipole_moment_D": 0.04, "highest_filled_level_eV": -7.92, "orbital_gap_eV": 5.02, "zero_point_energy_kJ_per_mol": 349.3, "entropy_at_298_K_J_per_mol_K": 742, "strongest_harmonic_infrared_bands_[cm⁻¹,km/mol]": [[1193, 929], [1238, 1033], [1280, 883], [1550, 845], [1707, 1120]], "atoms_Å": "Sr 0.000 0.000 0.000; F 1.228 -4.614 3.260; C 0.577 -4.140 2.197; F -0.721 -4.401 2.362; F 1.001 -4.812 1.125; C 0.783 -2.628 1.982; O 0.180 -2.172 0.989; C 1.594 -1.941 2.887; C 1.842 -0.572 2.780; C 2.752 0.086 3.835; F 3.205 -0.774 4.747; F 3.807 0.644 3.239; F 2.083 1.047 4.475; O 1.413 0.223 1.918; H 2.045 -2.487 3.698; F -4.000 3.148 -2.740; C -3.652 2.520 -1.617; F -3.656 3.416 -0.629; F -4.588 1.607 -1.351; C -2.270 1.842 -1.703; O -1.929 1.254 -0.656; C -1.560 1.949 -2.900; C -0.302 1.371 -3.078; C 0.392 1.550 -4.442; F 1.565 2.163 -4.277; F 0.624 0.357 -4.993; F -0.326 2.267 -5.307; O 0.362 0.704 -2.258; H -1.998 2.498 -3.716"}}, {"species": "H2O", "name": "water", "formula": "H2O", "smiles": "O", "spin": "singlet"}, {"species": "Sr(OH)(hfac)", "name": "(hexafluoroacetylacetonato)(hydroxo)strontium", "formula": "C5H2F6O3Sr", "spin": "singlet", "starts_relaxed": {"by the learned potential": 32, "by DFT, until clearly higher": 3}, "in_PBE0-D3(BJ)": {"bonds_to_the_centre": [{"ligand": "OH", "count": 1, "distances_Å": {"Sr–O": 2.123}, "bond_order": 0.36, "relaxed_force_constant_N_per_m": 220, "ligand's_intrinsic_charge_e": -0.96}, {"ligand": "hfac", "count": 1, "binds": "by 2 of its 2 possible donor atoms", "distances_Å": {"Sr–O": [2.423, 2.423]}, "sum_of_those_bonds'_orders": 0.24, "ligand's_intrinsic_charge_e": -0.93}], "angles_degrees": {"O–Sr–O": [72, 134]}, "centre's_charge_e": {"intrinsic": 1.89, "Bader": 1.7}, "dipole_moment_D": 3.2, "highest_filled_level_eV": -7.44, "orbital_gap_eV": 4.92, "zero_point_energy_kJ_per_mol": 206.7, "entropy_at_298_K_J_per_mol_K": 540, "strongest_harmonic_infrared_bands_[cm⁻¹,km/mol]": [[1190, 506], [1236, 488], [1280, 436], [1559, 403], [1718, 489]], "atoms_Å": "Sr 0.000 0.000 0.000; O -0.444 1.901 0.834; H -0.540 2.776 1.198; F 3.279 -2.530 -4.078; C 2.331 -1.632 -3.804; F 2.763 -0.443 -4.227; F 1.248 -1.954 -4.517; C 1.970 -1.561 -2.307; O 1.090 -0.720 -2.040; C 2.636 -2.422 -1.433; C 2.371 -2.453 -0.062; C 3.154 -3.462 0.801; F 2.305 -4.303 1.397; F 3.831 -2.819 1.754; F 4.026 -4.191 0.103; O 1.558 -1.761 0.582; H 3.378 -3.093 -1.832"}}, {"species": "Hhfac", "name": "hexafluoroacetylacetone (enol)", "formula": "C5H2F6O2", "smiles": "O=C(/C=C(\\O)C(F)(F)F)C(F)(F)F", "spin": "singlet"}], "run_times": ["search over shapes, conformers and spins, with the learned potential OrbMol-v2, 4 runs (3 to 29 atoms): 13 to 220 s each on 4 vCPUs (AMD EPYC, Intel Xeon).", "PBE0-D3(BJ) relaxations and vibrations, in the DFT code (29 atoms): 3,847 s on 16 vCPUs (AMD EPYC).", "single points in four functionals, with PBE0's charges and bond orders, in the DFT code (29 atoms): 444 s on 16 vCPUs (AMD EPYC).", "PBE0-D3(BJ) relaxations and vibrations, in the DFT code (3 atoms): 7 s on 4 vCPUs (AMD EPYC).", "single points in four functionals, with PBE0's charges and bond orders, in the DFT code (3 atoms): 13 s on 4 vCPUs (AMD EPYC).", "PBE0-D3(BJ) relaxations and vibrations, in the DFT code, 2 runs (15 to 17 atoms): 81 to 622 s each on 8 vCPUs (AMD EPYC).", "single points in four functionals, with PBE0's charges and bond orders, in the DFT code, 2 runs (15 to 17 atoms): 58 to 222 s each on 8 vCPUs (AMD EPYC).", "PBE0 single points without and with spin–orbit coupling, in the DFT code (29 atoms): 51 s on 16 vCPUs (AMD EPYC).", "PBE0 single points without and with spin–orbit coupling, in the DFT code (3 atoms): 3 s on 4 vCPUs (AMD EPYC).", "PBE0 single points without and with spin–orbit coupling, in the DFT code, 2 runs (15 to 17 atoms): 8 to 24 s each on 8 vCPUs (AMD EPYC).", "search for the saddle point, with the learned potential OrbMol-v2 (32 atoms): 1,312 s on 4 vCPUs (AMD EPYC)."]}